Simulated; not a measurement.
{"material": "amorphous B₀.₅Hf₀.₅O₁.₀₇N₀.₄₆ on GaN", "family": "amorphous insulators on GaN and silicon carbide", "design": {"channel": "GaN", "host": "Hf", "guest": "B", "share": 0.5, "nitrogen": 0.3}, "what": "one cell of amorphous B₀.₅Hf₀.₅O₁.₀₇N₀.₄₆", "formula": "Hf23B23N21O49", "method": "Quenched from the melt with the learned potential PET-MAD, which also gave the vibrations, and relaxed with its cell in r²SCAN (our DFT code). The gap with vibrations is from one snapshot, so its difference from the gap at rest is noisy. A gap is at Γ. It passes over one filled level for every 20 anions, and up to as many empty ones that are spread over fewer than ten atoms. The optical permittivity is from r²SCAN in VASP.", "check_against_measurements": {"summary": "Barriers for holes were compared with 18 photoemission values from three groups, mostly of simple oxides on GaN. A change of insulator within one group's values was 0.63 eV off, against 1.03 eV for predicting no change, but among the metal oxides alone it was hardly better than predicting no change. Barriers for electrons failed the same check (1.6 eV off, no better than no change), and oxynitrides, the interface's own dipole and the other properties are unchecked.", "properties": {"barrier for holes": {"bar": "missed, with an error in a change of 0.63 eV, where 0.5 was allowed and predicting no change gives 1.03", "least_change_taken_as_resolved": "0.65 eV"}}, "failed": {"barrier for electrons": "an error in a change of 1.63 eV, against a bar of 0.50 and 1.60 for predicting no change"}}, "known_limit": "Against 12 measured cases on GaN and SiC, ten of this method's conduction edges were within about 0.8 eV, as often high as low. MgO's was about 3 eV too low, and that of an oxide of Al and Ti 1.5 eV too high. So a change in the barrier for electrons between insulators was no better than predicting none.", "caveats": ["By our own rule, a cell is partly crystallised if its cations' strongest Bragg peak is over half a perfect crystal's. Glassy ones have 0.15 to 0.4 of it, and some lie between.", "The hybrid's gaps of these glasses can miss those of real films by about 2 eV either way. Silica's is 9.9 eV against a measured 8.9 (Afanas'ev and Stesmans, 2000), and MgO's barriers on GaN are 2.3 eV for holes and 0.1 for electrons, against a measured 1.2 and 2.8 (Supardan and colleagues, 2019)."], "quench_ps": 13.8, "partly_crystallised": false, "density_g_cm3": 6.116, "optical_permittivity_zz": 3.619, "gap_ev": {"r2scan": 3.781, "hse06": 4.674, "dielectric_dependent_pbe0": 5.644, "dielectric_dependent_pbe0_with_vibrations": 5.404}, "cations": {"B": {"anions_around": 3.043, "median_bond_angstrom": 1.411}, "Hf": {"anions_around": 6.304, "median_bond_angstrom": 2.127}}, "largest_force_left_ev_angstrom": 0.062, "structure_from_learned_potential": {"lattice_angstrom": [[11.405, 0.0, 0.0], [0.0, 11.405, 0.0], [0.0, 0.0, 11.405]], "sites_fractional": [["O", 0.7642, 0.6267, 0.4946], ["Hf", 0.4551, 0.5516, 0.3444], ["O", 0.8783, 0.226, 0.651], ["B", 0.7163, 0.9377, 0.1717], ["B", 0.3307, 0.2934, 0.2241], ["O", 0.6016, 0.3512, 0.5999], ["Hf", 0.1732, 0.253, 0.7356], ["B", 0.5378, 0.8234, 0.1547], ["B", 0.9552, 0.1476, 0.6993], ["O", 0.1353, 0.0277, 0.0131], ["O", 0.3243, 0.4402, 0.4336], ["O", 0.9609, 0.7321, 0.5971], ["N", 0.8554, 0.6073, 0.2381], ["O", 0.5308, 0.1787, 0.2947], ["Hf", 0.3333, 0.4949, 0.0845], ["N", 0.4617, 0.6198, 0.0271], ["O", 0.007, 0.5616, 0.739], ["Hf", 0.7273, 0.1921, 0.3151], ["O", 0.906, 0.3703, 0.0871], ["N", 0.4379, 0.3597, 0.2153], ["O", 0.6679, 0.1526, 0.684], ["Hf", 0.1568, 0.7478, 0.5679], ["O", 0.8227, 0.4289, 0.5984], ["B", 0.2258, 0.0938, 0.2237], ["O", 0.6468, 0.8455, 0.4362], ["O", 0.6684, 0.9907, 0.8837], ["B", 0.0103, 0.1467, 0.302], ["B", 0.503, 0.3022, 0.9276], ["O", 0.9585, 0.0616, 0.3783], ["Hf", 0.5491, 0.5249, 0.8835], ["O", 0.2213, 0.8423, 0.016], ["B", 0.3684, 0.9315, 0.2169], ["Hf", 0.3348, 0.739, 0.9458], ["O", 0.3012, 0.3776, 0.7157], ["N", 0.2579, 0.9786, 0.1802], ["B", 0.9972, 0.4555, 0.7939], ["O", 0.6987, 0.1182, 0.4735], ["O", 0.7762, 0.8579, 0.2314], ["N", 0.7028, 0.5442, 0.7676], ["O", 0.4287, 0.3904, 0.9611], ["Hf", 0.1733, 0.5302, 0.3806], ["O", 0.4341, 0.0201, 0.5944], ["Hf", 0.415, 0.6643, 0.6059], ["O", 0.0393, 0.4737, 0.4833], ["B", 0.0728, 0.1143, 0.0724], ["O", 0.2948, 0.11, 0.7092], ["B", 0.8685, 0.1023, 0.1384], ["Hf", 0.9528, 0.3318, 0.5023], ["O", 0.3068, 0.5729, 0.2428], ["O", 0.3871, 0.2171, 0.5477], ["N", 0.3208, 0.1713, 0.2619], ["N", 0.5922, 0.7133, 0.1802], ["Hf", 0.7266, 0.3164, 0.7249], ["B", 0.538, 0.2861, 0.2209], ["O", 0.2346, 0.3514, 0.1752], ["N", 0.0978, 0.3931, 0.8323], ["N", 0.2435, 0.5785, 0.9554], ["O", 0.0157, 0.1695, 0.8017], ["N", 0.1021, 0.1279, 0.2072], ["B", 0.9419, 0.8283, 0.5339], ["Hf", 0.682, 0.4669, 0.4792], ["O", 0.0363, 0.2592, 0.3552], ["O", 0.6136, 0.7085, 0.8714], ["N", 0.7519, 0.0598, 0.149], ["N", 0.7938, 0.3469, 0.3732], ["O", 0.7777, 0.2233, 0.9007], ["Hf", 0.7473, 0.446, 0.1961], ["O", 0.2394, 0.5916, 0.6048], ["O", 0.5097, 0.1928, 0.9703], ["B", 0.0617, 0.9631, 0.6239], ["Hf", 0.4188, 0.3853, 0.5798], ["B", 0.686, 0.0866, 0.589], ["N", 0.0613, 0.502, 0.2365], ["O", 0.9759, 0.0447, 0.6424], ["O", 0.4372, 0.8785, 0.8584], ["O", 0.6938, 0.9618, 0.6065], ["O", 0.584, 0.346, 0.8451], ["N", 0.4317, 0.9856, 0.3145], ["B", 0.2024, 0.9462, 0.0689], ["Hf", 0.4627, 0.8816, 0.4669], ["B", 0.5705, 0.6242, 0.0934], ["Hf", 0.8455, 0.6011, 0.653], ["O", 0.6503, 0.5353, 0.0612], ["N", 0.3075, 0.8272, 0.5476], ["O", 0.6023, 0.9228, 0.1298], ["Hf", 0.0551, 0.3265, 0.1833], ["O", 0.8997, 0.1801, 0.2276], ["N", 0.6534, 0.2935, 0.1752], ["N", 0.8511, 0.8895, 0.4741], ["O", 0.1429, 0.9173, 0.6953], ["O", 0.4171, 0.8387, 0.1527], ["O", 0.8875, 0.4057, 0.8173], ["N", 0.6349, 0.5285, 0.3121], ["B", 0.7269, 0.9002, 0.5034], ["B", 0.9619, 0.5634, 0.2363], ["B", 0.9515, 0.9653, 0.4418], ["Hf", 0.3315, 0.9079, 0.7112], ["N", 0.5095, 0.5334, 0.52], ["O", 0.7606, 0.7492, 0.7356], ["O", 0.0956, 0.2612, 0.5913], ["O", 0.4256, 0.5592, 0.7612], ["N", 0.0461, 0.9049, 0.5084], ["N", 0.5062, 0.8096, 0.6441], ["O", 0.0905, 0.2354, 0.0266], ["B", 0.3734, 0.1218, 0.6144], ["B", 0.4274, 0.1105, 0.297], ["O", 0.1419, 0.6927, 0.4077], ["O", 0.2744, 0.737, 0.773], ["B", 0.6973, 0.6639, 0.7947], ["Hf", 0.6047, 0.8651, 0.7811], ["Hf", 0.724, 0.706, 0.3146], ["Hf", 0.2256, 0.5339, 0.7854], ["Hf", 0.6673, 0.1199, 0.9877], ["Hf", 0.9446, 0.2829, 0.9326], ["O", 0.9421, 0.0925, 0.047], ["O", 0.445, 0.7166, 0.4067]]}, "structure_after_r2scan": {"lattice_angstrom": [[11.388, 0.05, 0.323], [0.05, 11.621, 0.105], [0.323, 0.105, 11.154]], "sites_fractional": [["O", 0.7666, 0.6235, 0.4852], ["Hf", 0.4567, 0.5513, 0.3449], ["O", 0.879, 0.2224, 0.6485], ["B", 0.7256, 0.9366, 0.169], ["B", 0.3337, 0.2936, 0.2331], ["O", 0.5988, 0.351, 0.6053], ["Hf", 0.1699, 0.2537, 0.7351], ["B", 0.5455, 0.8255, 0.1471], ["B", 0.9564, 0.1464, 0.6976], ["O", 0.1518, 0.0359, 0.003], ["O", 0.3178, 0.444, 0.4462], ["O", 0.9563, 0.7323, 0.5972], ["N", 0.8594, 0.6043, 0.223], ["O", 0.5319, 0.177, 0.2965], ["Hf", 0.3271, 0.496, 0.0906], ["N", 0.4575, 0.6176, 0.0333], ["O", 0.9901, 0.5628, 0.7464], ["Hf", 0.7302, 0.1978, 0.3137], ["O", 0.9073, 0.371, 0.089], ["N", 0.439, 0.3615, 0.2308], ["O", 0.6652, 0.15, 0.6858], ["Hf", 0.1533, 0.7473, 0.574], ["O", 0.8166, 0.4263, 0.5997], ["B", 0.2325, 0.0987, 0.2178], ["O", 0.6522, 0.8453, 0.4341], ["O", 0.6625, 0.9866, 0.878], ["B", 0.0157, 0.1478, 0.3004], ["B", 0.5058, 0.3025, 0.9401], ["O", 0.9715, 0.0639, 0.3831], ["Hf", 0.546, 0.5235, 0.8832], ["O", 0.22, 0.845, 0.0215], ["B", 0.3749, 0.9367, 0.2092], ["Hf", 0.3344, 0.7397, 0.9506], ["O", 0.2997, 0.3748, 0.7299], ["N", 0.268, 0.9874, 0.1715], ["B", 0.9844, 0.4547, 0.7963], ["O", 0.7005, 0.1155, 0.4718], ["O", 0.7831, 0.8528, 0.223], ["N", 0.6975, 0.5501, 0.7646], ["O", 0.4264, 0.3884, 0.9703], ["Hf", 0.171, 0.5294, 0.3834], ["O", 0.4273, 0.0191, 0.5854], ["Hf", 0.4118, 0.6658, 0.6072], ["O", 0.0284, 0.4781, 0.4888], ["B", 0.0841, 0.1196, 0.0648], ["O", 0.2853, 0.1056, 0.7102], ["B", 0.8764, 0.0999, 0.1371], ["Hf", 0.9505, 0.3332, 0.5016], ["O", 0.3063, 0.5743, 0.2498], ["O", 0.3873, 0.2199, 0.5545], ["N", 0.3236, 0.1711, 0.2631], ["N", 0.5983, 0.716, 0.1695], ["Hf", 0.724, 0.3085, 0.7255], ["B", 0.5391, 0.2877, 0.2276], ["O", 0.2384, 0.3504, 0.1832], ["N", 0.0868, 0.3949, 0.8318], ["N", 0.2394, 0.5805, 0.964], ["O", 0.0138, 0.1694, 0.7995], ["N", 0.1096, 0.1323, 0.2005], ["B", 0.9415, 0.8289, 0.5344], ["Hf", 0.6822, 0.4679, 0.4782], ["O", 0.0357, 0.26, 0.3523], ["O", 0.5993, 0.7102, 0.868], ["N", 0.761, 0.0561, 0.1481], ["N", 0.7944, 0.3474, 0.3727], ["O", 0.7763, 0.2103, 0.9055], ["Hf", 0.7483, 0.4496, 0.1837], ["O", 0.2343, 0.5948, 0.6182], ["O", 0.5113, 0.1939, 0.9826], ["B", 0.0603, 0.9594, 0.6267], ["Hf", 0.4171, 0.3851, 0.5869], ["B", 0.6831, 0.084, 0.5895], ["N", 0.0669, 0.5, 0.2326], ["O", 0.9774, 0.0444, 0.6436], ["O", 0.4301, 0.8843, 0.8586], ["O", 0.6866, 0.9608, 0.6063], ["O", 0.5902, 0.3472, 0.8553], ["N", 0.4354, 0.9864, 0.3071], ["B", 0.2112, 0.9528, 0.0642], ["Hf", 0.4633, 0.8796, 0.4614], ["B", 0.5685, 0.6261, 0.0909], ["Hf", 0.8431, 0.5985, 0.6472], ["O", 0.648, 0.5362, 0.0543], ["N", 0.3051, 0.8249, 0.5469], ["O", 0.6125, 0.9242, 0.1258], ["Hf", 0.0595, 0.3281, 0.1791], ["O", 0.9029, 0.1758, 0.2281], ["N", 0.6557, 0.2984, 0.1777], ["N", 0.8546, 0.8935, 0.475], ["O", 0.1357, 0.9116, 0.7014], ["O", 0.4248, 0.8435, 0.1447], ["O", 0.8766, 0.3972, 0.8189], ["N", 0.6378, 0.5326, 0.3078], ["B", 0.728, 0.9001, 0.5007], ["B", 0.9664, 0.5604, 0.2272], ["B", 0.9567, 0.9673, 0.445], ["Hf", 0.3242, 0.9071, 0.7129], ["N", 0.5066, 0.5301, 0.5193], ["O", 0.752, 0.7503, 0.7249], ["O", 0.0988, 0.2689, 0.5891], ["O", 0.4223, 0.5536, 0.7623], ["N", 0.0476, 0.9034, 0.5106], ["N", 0.4994, 0.8097, 0.6426], ["O", 0.0963, 0.2397, 0.0168], ["B", 0.3688, 0.1197, 0.6135], ["B", 0.4296, 0.1099, 0.2959], ["O", 0.1435, 0.6884, 0.4139], ["O", 0.2779, 0.7391, 0.7784], ["B", 0.6868, 0.6678, 0.7887], ["Hf", 0.5995, 0.8659, 0.7744], ["Hf", 0.7279, 0.7022, 0.3066], ["Hf", 0.2207, 0.5289, 0.795], ["Hf", 0.6627, 0.1053, 0.9907], ["Hf", 0.94, 0.2782, 0.9346], ["O", 0.9548, 0.0945, 0.0426], ["O", 0.4515, 0.7153, 0.4071]]}, "run_times": ["r²SCAN and HSE06 on the channel's crystal in our DFT code (4 atoms): 11 s on 16 vCPUs (Intel Xeon).", "melt, quench and vibrations of the glass with PET-MAD, 6 runs (116 atoms): 1,076 to 1,955 s each on 4 vCPUs (Intel Xeon).", "r²SCAN relaxation of the glass in our DFT code, 6 runs (116 atoms): 226 to 968 s each on 16 vCPUs (AMD EPYC, Intel Xeon).", "levels of the glass in our DFT code, once with HSE06 and twice with dielectric-dependent PBE0, 6 runs (116 atoms): 600 to 938 s each on 16 vCPUs (Intel Xeon).", "melt and quench of the insulator on the channel with PET-MAD, 10 runs (297 atoms): 911 to 1,652 s each on 16 vCPUs (Intel Xeon).", "r²SCAN relaxation of the stack in our DFT code, 10 runs (387 atoms): 538 to 1,316 s each on 16 vCPUs (AMD EPYC, Intel Xeon)."]}